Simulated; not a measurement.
{"formula": "Sr3Fe2WO9", "space_group": "C2/m", "property": "surface energy and band edges", "of": {"face": "(1 0 0)", "termination": "O, with O at 0.40 Å beneath it as cut"}, "method": {"name": "r²SCAN+U (U = 2.5 eV on Fe and 3 eV on W) on a slab, with HSE06 for the band edges that are marked so", "program": "dft", "known_error": "Magnets with a gap are untested, and on ten faces of other crystals ionisation energies were on average 0.8 eV too low in r²SCAN and 0.4 eV off in HSE06, and up to 1.7 and 1.1 too low. No slab in those tests had a U."}, "notes": ["The slab was started in the crystal's magnetic order, and no other was tried at the face.", "The moments are sizes, for each element's outermost atoms, however deep those lie. Each is within a sphere whose radius is about 0.4 of its atom's shortest bond, so a change in that bond at the face changes the value by that alone.", "The cut isn't flat, but goes round some atoms.", "The cut breaks 27.2 Sr–O (2.62 to 3.06 Å) and 9.1 Fe–O (2.09 Å) bonds per nm², for the two new faces together.", "With a U, the d or f electrons at a face may have several states, and no other was sought.", "The slab is bare and stoichiometric. A learned potential (PET-OMat) chose its cut and starting positions, from which r²SCAN+U relaxed it, with its middle held. A reconstruction may have been missed.", "The values leave out spin–orbit coupling.", "The remaining notes are on the crystal's structure and ground state.", "In our tests on oxides, the gap in r²SCAN with a U missed measured ones by 0.5 eV on average, and was about as often too wide as too narrow.", "r²SCAN+U can choose the wrong magnetic order, or give one to a crystal that really has none."], "structure": {"cell": {"a": 17.591, "b": 7.945, "c": 5.555, "beta": 108.25}, "sites": [["Sr", "4g", 0, 0.233, 0], ["Sr", "8j", 0.159, 0.2408, 0.657], ["Fe", "2c", 0, 0, 0.5], ["Fe", "2d", 0, 0.5, 0.5], ["Fe", "4i", 0.1641, 0, 0.164], ["W", "4i", 0.3326, 0, 0.8348], ["O", "4h", 0, 0.2555, 0.5], ["O", "4i", 0.0778, 0, 0.3056], ["O", "4i", 0.0936, 0, 0.8237], ["O", "4i", 0.2419, 0, 0.5362], ["O", "4i", 0.2661, 0, 0.0486], ["O", "4i", 0.4014, 0, 0.6253], ["O", "4i", 0.4257, 0, 0.1282], ["O", "8j", 0.1694, 0.2585, 0.169]], "relaxed_in": "r²SCAN+U (U = 2.5 eV on Fe and 3 eV on W)", "starting_structure": "a guess, made by putting other elements into another crystal's structure, and relaxing or resizing it with learned potentials", "slab": {"atoms": 120, "thickness_A": 33.4, "surface_cell": {"a": 5.56, "b": 7.95, "gamma": 90.0}}}, "values": {"surface_energy_J_per_m2": 1.1, "ionisation_energy_eV": 5.77, "electron_affinity_eV": 3.8, "ionisation_energy_hse06_eV": 6.41, "electron_affinity_hse06_eV": 3.61, "gap_at_face_eV": 1.97, "tensile_surface_stress_averaged_over_directions_N_per_m": 1.0, "outer_atoms_move_out_from_slab_middle_A": {"O": -0.14}, "moment_within_spheres_of_topmost_atoms_μB": {"Fe": 3.61}, "their_moment_within_spheres_in_the_crystal_μB": {"Fe": 3.87}}, "ground_state": {"method": "r²SCAN+U", "program": "dft", "energy_above_hull_meV_per_atom": 0, "magnetic_order": "antiferromagnetic"}, "run_times": {"this_property": ["The learned potential PET-OMat, first guess at the structure, which DFT may not use (60 atoms): 12 s on 4 vCPUs (AMD EPYC).", "The learned potential PET-OMat, screening and relaxations of candidate slabs, 7 runs: from 11 s (at most 96 atoms) to 25 min (at most 200 atoms, 11 faces) on 16 vCPUs, summing to 36 min.", "r²SCAN+U relaxation in a fixed cell, 6 runs (spin-polarised, cell with vacuum): from 2.3 min (60 atoms, 9 k-points, 7 steps) to 14 min (120 atoms, 3 k-points, 10 steps) on 16 vCPUs (Intel Xeon), summing to 49 min.", "r²SCAN+U single point, 14 runs (spin-polarised): from 13 s (60 atoms, 24 k-points) to 20 min (180 atoms, 6 k-points, cell with vacuum) on 16 vCPUs, summing to 76 min.", "r²SCAN+U single point (180 atoms, 28 k-points, spin-polarised, cell with vacuum): 27 min on 32 vCPUs (Intel Xeon).", "r²SCAN+U single point with band energies, 4 runs (spin-polarised): from 26 s (60 atoms, 12 k-points, bands at 1 k-point) to 38 min (180 atoms, 8 k-points, bands at 14 k-points, cell with vacuum) on 16 vCPUs, summing to 64 min.", "HSE06 single point with band energies (60 atoms, 8 k-points, bands at 3 k-points, spin-polarised): 1.7 min on 32 vCPUs (Intel Xeon).", "HSE06 single point, 3 runs (spin-polarised, cell with vacuum): from 6.4 min (60 atoms, 6 k-points) to 13 min (120 atoms, 2 k-points) on 16 vCPUs, summing to 29 min.", "Together these used 83 vCPU-hours.", "These runs were for 4 cuts of its faces together."]}}